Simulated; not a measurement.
{"formula": "C12H10N2O5Pb", "space_group": "Cc", "property": "refractive index and optical absorption", "method": {"name": "r²SCAN+rVV10 by independent particles, moved to HSE06's gap, without excitons, local fields, phonons or spin–orbit coupling", "program": "dft", "known_error": "In our tests on 54 crystals with direct gaps over 1.2 eV, it missed the refractive index measured below the gap by 3% on average, while Abbe numbers were about a quarter too high, and absorption near the edge was often only half the measured."}, "notes": ["Local fields, which are strong in a molecule or a molecular ion, would lower the index most along its bonds, and can halve the birefringence, though they hardly changed a carbonate's. If p, d or f levels of Pb form a band edge, spin–orbit coupling mixes them, which can brighten a weak or forbidden transition, though not one that parity forbids, and can shrink the spread between polarisations.", "Coordinates of k are in the reciprocal axes of the conventional cell.", "The remaining notes are on the crystal's structure and ground state.", "The gap in r²SCAN+rVV10 is typically 20 to 30% too narrow, by our tests."], "structure": {"cell": {"a": 10.521, "b": 18.333, "c": 7.085, "beta": 111.18}, "sites": [["N", "4a", 0, 0.0209, 0], ["N", "4a", -0.0217, 0.3271, 0.5323], ["H", "4a", 0.018, 0.1331, 1.003], ["H", "4a", 0.0233, 0.2685, 0.7965], ["H", "4a", 0.0787, 0.2905, 0.1437], ["H", "4a", 0.1435, 0.0199, 0.702], ["H", "4a", 0.1647, 0.1766, 0.7078], ["H", "4a", 0.2297, 0.0787, 0.6473], ["H", "4a", 0.2306, 0.4217, 0.7109], ["H", "4a", 0.2899, 0.3463, 0.2343], ["H", "4a", 0.4654, 0.4103, 0.9709], ["H", "4a", 0.4453, 0.1208, 0.7603], ["Pb", "4a", 0.3646, 0.0718, 0.165], ["C", "4a", -0.0065, 0.3329, 0.3536], ["C", "4a", 0.038, 0.2712, 0.653], ["C", "4a", 0.0682, 0.2832, 0.2888], ["C", "4a", 0.1036, 0.4532, 0.0427], ["C", "4a", 0.1168, 0.2198, 0.6021], ["C", "4a", 0.1328, 0.2258, 0.4158], ["C", "4a", 0.2182, 0.1729, 0.3497], ["C", "4a", 0.2416, 0.4613, 0.2056], ["C", "4a", 0.2919, 0.4695, 0.772], ["C", "4a", 0.324, 0.401, 0.287], ["C", "4a", 0.4219, 0.4635, 0.917], ["C", "4a", 0.4512, 0.4125, 0.4349], ["O", "4a", 0.0244, 0.4927, 0.5022], ["O", "4a", 0.0751, 0.3932, 0.9492], ["O", "4a", 0.2206, 0.0535, 0.7649], ["O", "4a", 0.2495, 0.1905, 0.2001], ["O", "4a", 0.2535, 0.1134, 0.4437]], "relaxed_in": "r²SCAN+rVV10", "starting_structure": "a measured one from the Crystallography Open Database"}, "values": {"refractive_index_at_long_wavelengths": 1.77, "electronic_permittivity": 3.14, "refractive_index_at_589_nm": 1.81, "refractive_index_at_589_nm_by_polarisation": {"at 27° from a": 1.75, "at 48° from c": 1.81, "along b": 1.88}, "birefringence_at_long_wavelengths": 0.114, "birefringence_at_589_nm": 0.124, "abbe_number": 25, "onset_of_direct_absorption_at_1_per_μm_eV": 4.23, "onset_above_band_gap_eV": 0.08, "onset_of_direct_absorption_at_10_per_μm_eV": 4.93, "direct_absorption_at_589_nm_per_μm": 0, "efficiency_of_an_ideal_solar_cell_0.5_μm_thick_by_direct_absorption_percent": 0.0}, "ground_state": {"method": "r²SCAN+rVV10", "program": "dft", "energy_above_hull_meV_per_atom": 186, "magnetic_order": "none"}, "notes_on_the_results": {"notes": ["Every transition is moved up by 0.99 eV, which makes the least direct gap 4.16 eV, as in HSE06. That is also its band gap, to within 0.02 eV.", "The transition across r²SCAN+rVV10's least direct gap, at a point near k = (0.48, 1, −0.41), is forbidden or nearly so: its Kane energy 2|p|²/m is under 0.01 eV. The first transition at that point whose mean Kane energy is 1 eV or more lies 1.86 eV higher.", "Some polarisation reaches 1 per μm at 4.22 eV, and at 4.86 eV all of them do, a spread of 0.64 eV. The first polarisation lies at 9° from a and the last at 9° from a, 19° apart. In between, the strongest absorption falls back to 0.39 per μm, at 4.77 eV.", "Up to 11 eV, the mean ε₂, smoothed, has peaks of 5.4 at 6.2 eV and 3.1 at 7.3 eV.", "The onsets share the error of HSE06's gap. In our tests on crystals other than halides to which it gave 4 to 6 eV, HSE06 missed 14 measured band gaps by 0.4 eV on average, nearly always too narrow, and 28 edges of absorption by as much, either way."]}, "run_times": {"this_property": ["HSE06 single point with band energies (60 atoms, 9 k-points, bands at 8 k-points): 2.1 min on 16 vCPUs (AMD EPYC).", "r²SCAN+rVV10 single point with independent-particle optics, 2 runs (60 atoms, 36 k-points): 59 s (1 k-point for the optics, 86 empty bands) and 12 min (150 empty bands) on 16 vCPUs (AMD EPYC).", "Together these used 3.9 vCPU-hours."]}}